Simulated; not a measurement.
{"formula": "Fr2(OH)Br", "space_group": "P2_1/m", "property": "refractive index and optical absorption", "method": {"name": "r²SCAN+rVV10 by independent particles, moved to HSE06's gap, without excitons, local fields, phonons or spin–orbit coupling", "program": "dft", "known_error": "In our tests on 54 crystals with direct gaps over 1.2 eV, it missed the refractive index measured below the gap by 3% on average, while Abbe numbers were about a quarter too high, and absorption near the edge was often only half the measured."}, "notes": ["The remaining notes are on the crystal's structure and ground state.", "Nearly all the compounds of Fr from which the hull is built are copies of like elements' compounds, so a missing competing phase is likelier than usual.", "The gap in r²SCAN+rVV10 is typically 20 to 30% too narrow, by our tests."], "caution": "Some of these results are doubtful; see the notes after them.", "structure": {"cell": {"a": 7.266, "b": 4.705, "c": 9.687, "beta": 108.76}, "sites": [["Fr", "2e", 0.2016, 0.25, 0.3834], ["Fr", "2e", 0.2253, 0.25, 0.9612], ["O", "2e", 0.8067, 0.25, 0.8313], ["H", "2e", 0.6664, 0.25, 0.7925], ["Br", "2e", 0.6658, 0.25, 0.3031]], "relaxed_in": "r²SCAN+rVV10", "starting_structure": "a guess, made by putting other elements into another crystal's structure, with its cell estimated from like compounds, by learned potentials and a fit to DFT's volumes"}, "values": {"refractive_index_at_long_wavelengths": 1.68, "electronic_permittivity": 2.83, "refractive_index_at_589_nm": 1.71, "refractive_index_at_589_nm_by_polarisation": {"at 30° from a": 1.7, "along b": 1.7, "at 11° from c": 1.72}, "birefringence_at_long_wavelengths": 0.012, "birefringence_at_589_nm": 0.016, "abbe_number": 41, "onset_of_direct_absorption_at_1_per_μm_eV": 4.77, "onset_above_band_gap_eV": 0.43, "onset_of_direct_absorption_at_10_per_μm_eV": 5.93, "direct_absorption_at_589_nm_per_μm": 0, "efficiency_of_an_ideal_solar_cell_0.5_μm_thick_by_direct_absorption_percent": 0.0}, "ground_state": {"method": "r²SCAN+rVV10", "program": "dft", "energy_above_hull_meV_per_atom": 24, "magnetic_order": "none"}, "notes_on_the_results": {"notes": ["Every transition is moved up by 0.97 eV, which makes the least direct gap 4.60 eV, as in HSE06. The band gap in HSE06 is 4.34 eV, and without phonons nothing is absorbed between the two.", "The transition across r²SCAN+rVV10's least direct gap, at Γ, is allowed: its Kane energy 2|p|²/m is 1.25 eV, as a mean over polarisations. That is summed over the 2 transitions within about 0.03 eV of the lowest.", "Some polarisation reaches 1 per μm at 4.64 eV, and at 5.59 eV all of them do, a spread of 0.95 eV. The first polarisation lies along b and the last nearly perpendicular to the bc plane, 90° apart.", "Up to 12 eV, the mean ε₂, smoothed by 0.1 eV, has peaks of 2.3 at 7.6 eV and 2.7 at 10.5 eV.", "Spin–orbit coupling, which is left out, narrows the least direct gap by 0.17 eV, and may move the onsets by as much.", "The onsets share the error of HSE06's gap. In our tests on crystals other than halides to which it gave 4 to 6 eV, HSE06 missed 14 measured band gaps by 0.4 eV on average, nearly always too narrow, and 28 edges of absorption by as much, either way."]}, "run_times": {"this_property": ["HSE06 single point with band energies (10 atoms, 18 k-points, bands at 7 k-points): 15 s on 16 vCPUs (Intel Xeon).", "r²SCAN+rVV10 single point with independent-particle optics, 2 runs (10 atoms, 50 k-points): 35 s (1 k-point for the optics, 27 empty bands) and 11 min (55 empty bands, k·p interpolation between the k-points) on 4 vCPUs.", "Together these used 51 vCPU-minutes."]}}